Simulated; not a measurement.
{"formula": "RbCaRhCl6", "space_group": "P312", "property": "effective masses", "method": {"name": "r²SCAN+rVV10 without spin–orbit coupling or phonons, as the bare bands' conductivity masses, averaged over each edge's carriers at 300 K", "program": "The DFT code and BoltzTraP2 26.3.1"}, "notes": ["A carrier's mass is the harmonic mean over directions.", "The distance to the next band is the least at one k-point, among the states within 0.1 eV of the edge.", "Coordinates of k are in the reciprocal axes of the conventional cell.", "The remaining notes are on the crystal's structure and ground state.", "In our tests on compounds of Rh, Ir, Pd, Pt or Au with oxygen or a halogen, the gap in r²SCAN+rVV10 was typically 30 to 50% narrower than HSE06's, which may itself be too wide."], "caution": "Some of these results are doubtful; see the notes after them.", "values": {"electron_mass_mₑ": 8.2, "electron_masses_by_direction_mₑ": {"in the ab plane": 10, "along c": 5.9}, "electron_density_of_states_mass_mₑ": 12, "effective_density_of_conduction_states_at_300_K_per_cm3": 1.1e+21, "conduction_bottom_at": "near k = (0.65, −0.31, 0.21)", "distance_to_the_next_conduction_band_eV": 0.02, "hole_mass_mₑ": 12, "hole_masses_by_direction_mₑ": {"in the ab plane": 13, "along c": 11}, "hole_density_of_states_mass_mₑ": 19, "effective_density_of_valence_states_at_300_K_per_cm3": 2e+21, "valence_top_at": "M", "distance_to_the_next_valence_band_eV": 0.01}, "structure": {"cell": {"a": 6.596, "c": 7.115}, "sites": [["Rb", "1a", 0, 0, 0], ["Ca", "1d", "1/3", "2/3", 0.5], ["Rh", "1f", "2/3", "1/3", 0.5], ["Cl", "6l", 0.3824, 0.0414, 0.6961]], "relaxed_in": "r²SCAN+rVV10", "starting_structure": "a calculated one from the Alexandria database"}, "ground_state": {"method": "r²SCAN+rVV10", "program": "dft", "energy_above_hull_meV_per_atom": 57, "magnetic_order": "none"}, "notes_on_the_results": {"on_the_method": {"known_error": "We have no test on bands as narrow as its electrons' and holes', whose masses depend strongly on the functional, and whose real carriers often hop as small polarons."}}, "run_times": {"this_property": ["r²SCAN+rVV10 single point with band energies, 2 runs (9 atoms, 4×4×4 k-mesh): 15 s (bands at 1 k-point) and 19 s (bands at 40 k-points) on 4 vCPUs (Intel Xeon).", "r²SCAN+rVV10 single point with band energies, 3 runs (9 atoms, 4×4×4 k-mesh): from 16 s to 37 s (both of those: bands at 320 k-points) on 16 vCPUs, summing to 74 s.", "BoltzTraP2, band interpolation and Boltzmann transport (9 atoms, 5 bands, 206 irreducible k-points): 4 s on 4 vCPUs (AMD EPYC).", "Together these used 22 vCPU-minutes."]}}